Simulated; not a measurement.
{"formula": "CrPd6Al", "space_group": "Cmmm", "property": "magnetocrystalline anisotropy and orbital moments", "method": {"name": "r²SCAN with spin–orbit coupling, in the projected form, by second variation, summed by tetrahedra", "program": "dft", "known_error": "On 20 ferromagnetic metals in our tests, given their measured structures and orders, it had the measured easy direction for 16 and the anisotropy constant within a factor of two for 10, but another order can reverse its sign. r²SCAN has no unique form for spins that can tilt. On 60 random magnets with small cells, in the DFT code but with smearing, older PAW data and coarser k-meshes, the spin–orbit part in its multicollinear form, which we trust less, differed from the projected form's by a median of 21%, and had the other sign for 6. In the projected form, second variation came within 10% of self-consistent runs for 56 of the 58 of those that had both."}, "notes": ["In the calculated order, spins are opposed in all of the Cr–Cr pairs at 3.98 Å and in none at 5.43 Å. The real crystal's pattern can be another.", "The anisotropy is for 0 K, and includes the dipolar energy. We haven't tested the orbital moments against measurements.", "An element's sites are numbered as they come in the structure.", "The remaining notes are on the crystal's structure and ground state.", "r²SCAN puts the magnetic metals Cr, Fe and Co too low in energy beside many of their compounds, so one that has been made can seem unstable, most of all where that element is among its competing phases.", "r²SCAN can give a metal moments that are too large, or that the real one lacks, and can choose the wrong order."], "values": {"anisotropy_constant_MJ_per_m3": 0.099, "anisotropy_energy_meV_per_magnetic_atom": 0.072, "easy_axis": "b", "hard_axis": "c", "direction_is_clear_of_the_k_point_error": true, "orbital_moments_μB": {"spins along b": {"Cr": 0.012, "Pd1": 0.008}, "spins along a": {"Cr": 0.016, "Pd1": 0.009}}}, "structure": {"cell": {"a": 7.443, "b": 7.92, "c": 3.978}, "sites": [["Cr", "2a", 0, 0, 0], ["Pd", "4e", 0.25, 0.25, 0], ["Pd", "4h", 0.2876, 0, 0.5], ["Pd", "4j", 0, 0.2182, 0.5], ["Al", "2b", 0.5, 0, 0]], "relaxed_in": "r²SCAN", "starting_structure": "a calculated one from the Alexandria database"}, "ground_state": {"method": "r²SCAN", "program": "dft", "energy_above_hull_meV_per_atom": 28, "magnetic_order": "antiferromagnetic"}, "notes_on_the_results": {"notes": ["Spin–orbit coupling is added to the collinear state by second variation. In r²SCAN the spin moments within atomic spheres are Cr ±3.25 μB.", "The easiest direction is b. Spins along a cost 0.072 meV per magnetic atom more, and along c, the hardest, 0.272. The barrier between the first two is K = 0.099 MJ/m³, to within about 0.042 from the k-points and how they are summed.", "In meV per magnetic atom, the energy along a less that along b is made of +0.114 from spin–orbit coupling in second variation with smearing, −0.042 from removing the smearing and +0.000 from the dipolar fields between the atoms (without a sample's shape). Half the change in each element's spin–orbit energy is Cr −0.059, Pd +0.161, Al −0.001. That splits what two elements cause together equally between them, and would add up to the first part if second order were exact.", "Orbital moments are means over a site's atoms, projected on orthogonalised (Löwdin) atomic orbitals, in second variation, and positive where parallel to the atom's spin.", "The dipolar part is summed over the spin density of the run without spin–orbit coupling. It leaves out each atom's field on itself, taking an atom to be all the points that lie nearest to it. With touching spheres as the atoms, it would be −0.003 meV per magnetic atom, in place of +0.000.", "In its projected form, r²SCAN sees the spin density only along the direction that is being tested, so a tilt of the spins away from that direction has no exchange field.", "The finest k-mesh has 6,615 points. The directions' energies are summed on it by tetrahedra, which have no smearing but converge more slowly with the k-mesh. The density, the spin and orbital moments and the elements' shares have a Gaussian smearing of 0.1 eV. The PAW data and the cutoff, of 528 eV, are the defaults of the DFT code."]}, "run_times": {"this_property": ["r²SCAN single point (16 atoms, 245 k-points, spin-polarised): 36 s on 8 vCPUs (Intel Xeon).", "NumPy and SciPy, dipolar sum over the spin density: 8 s on 8 vCPUs (Intel Xeon).", "r²SCAN single point with force-theorem magnetic anisotropy, continued from the converged state, 2 runs (16 atoms, 245 k-points, spin-polarised): 8.7 min (1,960-point k-mesh for the non-self-consistent bands) and 16 min (6,615-point k-mesh for the non-self-consistent bands) on 8 vCPUs (Intel Xeon).", "Together these used 3.4 vCPU-hours."]}}